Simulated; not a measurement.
{"formula": "Na3(HSO4)(SO4)", "space_group": "P2_1/c", "property": "spin–orbit splittings at the band edges", "method": {"name": "r²SCAN with spin–orbit coupling", "program": "dft", "known_error": "In our tests on 11 semiconductors with no atom heavier than tellurium, r²SCAN's split-off energies were typically 5% under the measured ones (in Carrier and Wei, arXiv:cond-mat/0403409), while its gaps are usually too narrow, and its spin splittings have had only one test against measurement (Sakano et al., arXiv:1205.3005)."}, "notes": ["The bands, and so the gap, were made self-consistent with spin–orbit coupling, with no atom moved.", "The crystal has an inversion, which with time reversal keeps every level twofold, so no band's spins are split.", "Coordinates of k are in the reciprocal axes of the conventional cell.", "The remaining notes are on the crystal's structure and ground state.", "The gap in r²SCAN is typically 20 to 30% too narrow, by our tests."], "structure": {"cell": {"a": 8.673, "b": 9.616, "c": 9.081, "beta": 108.7}, "sites": [["Na", "2a", 0, 0, 0], ["Na", "2d", 0.5, 0, 0.5], ["Na", "4e", 0.1129, 0.1556, 0.3715], ["Na", "4e", 0.2354, 0.0029, 0.7734], ["H", "4e", 0.3993, 0.7326, 0.3817], ["S", "4e", 0.1351, 0.679, 0.9043], ["S", "4e", 0.3593, 0.1922, 0.1424], ["O", "4e", 0.0361, 0.5923, 0.7734], ["O", "4e", 0.09, 0.673, 0.3733], ["O", "4e", 0.1125, 0.6326, 0.05], ["O", "4e", 0.2441, 0.1254, 0.006], ["O", "4e", 0.3108, 0.6626, 0.9187], ["O", "4e", 0.3402, 0.1426, 0.2869], ["O", "4e", 0.3474, 0.1555, 0.6268], ["O", "4e", 0.4668, 0.6496, 0.3534]], "relaxed_in": "r²SCAN", "starting_structure": "a measured one from the Crystallography Open Database"}, "values": {"r²SCAN_gap_without_the_coupling_eV": 6.02, "r²SCAN_gap_with_the_coupling_eV": 6.02, "valence_top_at": "zone-boundary point k = (0.5, 0, 0)", "conduction_bottom_at": "Γ", "valence_spin_splitting_meV": 0, "valence_spin_splitting_coefficient_α_eV_Å": 0, "conduction_spin_splitting_meV": 0, "conduction_spin_splitting_coefficient_α_eV_Å": 0}, "ground_state": {"method": "r²SCAN", "program": "dft", "energy_above_hull_meV_per_atom": 0, "magnetic_order": "none"}, "notes_on_the_results": {"notes": ["Without the coupling, neither edge is a threefold level that lies clear of the other bands, so no split-off energy is given."]}, "run_times": {"this_property": ["r²SCAN+SOC single point with band energies (56 atoms, 16 k-points, with a search for the band edges over many further k-points): 47 s on 16 vCPUs (AMD EPYC)."]}}